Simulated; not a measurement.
{"series": "Guests in place of Si at the Σ13 (510)[001] symmetric tilt boundary of Si (diamond)", "what_changes": "the guest or its charge", "about": "These values are gathered from the members' own records, and the series may have further members that aren't given here. A pair of members is compared in the methods that have both. The methods disagree on it if two put it in opposite orders, each by more than any stated margin, and it's otherwise too close to tell if one is within that margin. Signs are counted likewise. A percentage is null where the mean size is within the margin. Agreement between methods doesn't show that they're right.", "quantities": [{"quantity": "segregation energy, in eV: the guest's lowest form at the boundary less its lowest in the bulk, so negative where it's bound", "methods_and_checks": ["r²SCAN relaxations, from a learned potential's search, with the other methods as single points on those structures, scaled to their own lattices. They're at 0 K, with one guest in a small periodic cell. DD-PBE0 is the dielectric-dependent hybrid, with 8.5% of exact exchange, from r²SCAN's ε∞ of the crystal. A guest is kept to its named sort of site, in the bulk too, though it may prefer another. In our tests on 11 cases in semiconductors, twice the area moved the lowest segregation energy by 0.02 eV on average (5% of the mean size, and at most 0.15 eV). Harder searches on other potentials found a form over 0.05 eV lower, in the bulk or at the boundary, in none of 20 random cases. Too few measurements could be compared to pass or fail our segregation energies in semiconductors. The mean error of r²SCAN was 0.62 eV for 3 enthalpies in polycrystalline Si (52% of their size, with all of ours too weakly bound). The median of three of our higher-energy boundaries stood for a polycrystal."], "members": [{"member": "Cu in place of Si, at charge 0", "r²SCAN": -0.79, "HSE06": -0.94, "DD-PBE0": -0.85, "PBEsol": -0.76}, {"member": "As in place of Si, at charge 0", "note": "In r²SCAN, in the perfect crystal, an electron or hole lies mostly in the host's states and not at the guest, so the energy depends on the cell's size and k-points. In r²SCAN, HSE06, DD-PBE0 and PBEsol, in a grain's middle, an electron or hole lies mostly in the host's states and not at the guest, so the energy depends on the cell's size and k-points. In r²SCAN and PBEsol, at the boundary, an electron or hole lies mostly in the host's states and not at the guest, so the energy depends on the cell's size and k-points. In DD-PBE0, in a grain's middle and at the boundary, the program questioned a state or an energy (uneven_filling).", "r²SCAN": -0.26, "HSE06": -0.26, "DD-PBE0": -0.26, "PBEsol": -0.23}, {"member": "As in place of Si, at charge +1", "r²SCAN": -0.19, "HSE06": -0.18, "DD-PBE0": -0.17, "PBEsol": -0.17}, {"member": "Au in place of Si, at charge 0", "r²SCAN": -0.81, "HSE06": -0.9, "DD-PBE0": -0.88, "PBEsol": -0.8}], "agreement": {"margin": 0.05, "all methods": {"on_each_member's_sign": {"agree": 4, "disagree": 0}, "on_each_pair's_order": {"agree": 5, "disagree": 0, "too_close_to_tell": 1}}, "HSE06 against r²SCAN": {"on_each_member's_sign": {"agree": 4, "disagree": 0}, "on_each_pair's_order": {"agree": 5, "disagree": 0, "too_close_to_tell": 1}, "mean_difference": -0.0575, "mean_absolute_difference_as_percent_of_the_mean_size": 12.2, "mean_absolute_difference_in_changes_between_members_as_percent_of_their_mean_size": 23.8}, "DD-PBE0 against r²SCAN": {"on_each_member's_sign": {"agree": 4, "disagree": 0}, "on_each_pair's_order": {"agree": 5, "disagree": 0, "too_close_to_tell": 1}, "mean_difference": -0.0275, "mean_absolute_difference_as_percent_of_the_mean_size": 7.3, "mean_absolute_difference_in_changes_between_members_as_percent_of_their_mean_size": 13.8}, "PBEsol against r²SCAN": {"on_each_member's_sign": {"agree": 4, "disagree": 0}, "on_each_pair's_order": {"agree": 5, "disagree": 0, "too_close_to_tell": 1}, "mean_difference": 0.0225, "mean_absolute_difference_as_percent_of_the_mean_size": 4.4, "mean_absolute_difference_in_changes_between_members_as_percent_of_their_mean_size": 2.9}}}]}